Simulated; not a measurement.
{"formula": "Sr4RuO6", "space_group": "R-3c", "property": "pair of antisites", "of": {"defect": "Ru and Sr on each other's sites", "charge": 0}, "method": {"name": "r²SCAN supercell, relaxed in a fixed cell", "program": "dft", "known_error": "It wasn't checked against measurement; in our tests larger cells changed it by up to 0.52 eV, and may change it by more where the two atoms aren't neighbours or leave their sites."}, "notes": ["Two nearby atoms of unlike elements, from among Ru and Sr, were exchanged in an antiferromagnetic supercell of 88 atoms that repeats every 11.8 Å, and all atoms were relaxed in the fixed cell.", "Only the neutral defect was calculated, though in a crystal with a gap a charged one may cost less.", "An element's sites are numbered in the order in which the structure lists them.", "The remaining notes are on the crystal's structure and ground state.", "r²SCAN can choose the wrong magnetic order, or give one to a crystal that really has none."], "caution": "The crystal's structure or ground state is in some doubt; see the notes after the results.", "structure": {"cell": {"a": 9.791, "c": 11.758}, "sites": [["Sr", "6a", 0, 0, 0.25], ["Sr", "18e", 0.3639, 0, 0.25], ["Ru", "6b", 0, 0, 0], ["O", "36f", 0.0275, 0.1842, 0.4018]], "relaxed_in": "r²SCAN", "starting_structure": "a calculated one from the Alexandria database"}, "values": {"energy_to_exchange_two_nearby_atoms_eV": 3.02}, "ground_state": {"method": "r²SCAN", "program": "dft", "energy_above_hull_meV_per_atom": 0, "magnetic_order": "antiferromagnetic"}, "notes_on_the_results": {"notes": ["The cheapest pair is Ru–Sr1 (2.94 Å), whose exchange takes 3.02 eV.", "The mean distance to the atoms that were nearest to each site goes from 2.04 to 2.45 Å with Sr on Ru's site (6 O) and from 2.45 to 1.98 Å with Ru on Sr1's site (6 O). The distances that shorten by 0.4 Å or more, to under 3.6 Å, are 1 Ru–Ru from 2.94 to 2.52 Å, 3 O–Ru from 2.45 to 1.92 Å, 3 O–Ru from 2.45 to 2.05 Å, 3 O–Sr from 4.41 to 2.88 Å, 3 O–O from 3.60 to 2.72 Å, 3 O–O from 3.25 to 2.78 Å and 6 more, which may include new bonds. In all, 3 O move by 1.5 Å.", "The exchanged atoms' moments: Ru +1.2 μB, against +1.2 on its own site. Each is counted in a sphere whose size follows the atom's shortest bond, so part of a change can come from that. It has a net moment of 2.00 μB. The crystal's gap in r²SCAN is 0.53 eV, and the swap leaves 2.0 empty states in it, about 0.2 eV above the valence band.", "A learned potential (PET-OMat) gave DFT its first guess, and found no other low minimum by pushing the atoms around this pair, leaving aside any in which it goes back. A further pair was relaxed only with that potential, which puts Ru–Sr2 (3.27 Å) higher, though it can misrank them.", "The remaining notes are on the crystal's structure and ground state.", "Without a U, the gap in r²SCAN of a compound with moments on an open d shell can be several times too narrow.", "The ground state leaves out spin–orbit coupling, which is strong on Ru, and can change or remove the moments, and with them the order and any gap."]}, "run_times": {"this_property": ["The learned potential PET-OMat, relaxations of a supercell with an antisite pair (88 atoms, 2 defect positions): 73 s on 16 vCPUs (AMD EPYC).", "r²SCAN relaxation in a fixed cell, 2 runs (88 atoms, 2×2×2 k-mesh, spin-polarised): 1.9 min (10 steps) and 2.1 min (5 steps) on 16 vCPUs (AMD EPYC).", "r²SCAN single point, 4 runs (spin-polarised): from 24 s (22 atoms, 128 k-points) to 2.8 min (88 atoms, 32 k-points) on 16 vCPUs, summing to 4.6 min.", "r²SCAN single point (22 atoms, 32 k-points, spin-polarised): 16 s on 4 vCPUs (AMD EPYC).", "Together these used 2.6 vCPU-hours.", "Its runs, timed or not, include those on the perfect crystal."]}}